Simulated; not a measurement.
{"fragment": "cyclo[CCHCHCHCHCH]", "formula": "C6H5", "face": "Co(0001)", "about": "Part of a network of reactions for the thermal atomic layer deposition of Co on itself. The slab was cut from the crystal at rev-vdW-DF2's lattice (a = 2.478, c = 4.003 Å), and is 6.0 Å thick, with its lowest 50% of atoms held. It's a magnet in rev-vdW-DF2, with up to 1.7 μB on an atom, and the learned potentials that proposed its structures take no spin. In rev-vdW-DF2's tests of this slab with Cl, CO and an adatom, a finer k-mesh than the energies' moved an energy of adsorption by up to 0.02 eV (1.2%), a wider cell (where the site was the same) by 0.01 eV (0.7%), and more held layers by 0.02 eV (0.9%), where the percentages are of those energies' mean size. r²SCAN+rVV10 makes the clean slab a stronger magnet than rev-vdW-DF2 does (1.80 μB an atom against 1.67), and can stand apart on it: counted from CH₄ and H₂, it puts a C atom 0.67 eV higher, against at most 0.13 on the pure metals without spin.", "method": "Plane-wave PAW DFT. rev-vdW-DF2 made the structures and vibrations, from starts that learned potentials proposed, and r²SCAN+rVV10, optB88-vdW and RPBE are single points on those structures. optB88-vdW is close kin to rev-vdW-DF2, so their agreement shows little, and RPBE has no dispersion, so it binds large fragments too weakly. A star marks what is adsorbed. Each fragment is alone in its cell on a clean face, where a film that grows is crowded and rough. Energies are electronic, with no zero-point energy unless they say so. The slab is Co64, with its lowest 32 atoms held, in a cell of 0.85 nm² by 22.5 Å, with a dipole correction. Its k-mesh is 2×2 shifted for structures and 3×3 shifted for energies, which are extrapolated from a Gaussian smearing of 0.2 eV. Each energy had a search for lower electronic states. rev-vdW-DF2's also tested for a magnet, and the other methods have spin only where it found one. Free molecules and solids were relaxed in rev-vdW-DF2 too, in cells and meshes of their own, and each method has one cutoff for them and the slab. Atoms count as bonded within 1.22 times the sum of their covalent radii plus 0.1 Å, and hollows of different stacking aren't told apart. Wavenumbers are with the slab held still, so by the reduced mass the stretch of a bond to one of its atoms is too low, by up to about half where that atom is much the lighter.", "search": "The learned potential PET-MAD relaxed 112 starts, which were made by docking it at random sites. It then tried 96 changes to the lowest. Another learned potential relaxed 144 more starts. DFT relaxed 5 of the proposed structures.", "known_errors": ["Against 9 binding energies of H, O and small molecules on Ru, Rh and Ir, derived from measurements, the mean absolute error was 0.33 eV (29% of the mean size) in rev-vdW-DF2, 0.49 (43%) in r²SCAN+rVV10, 0.33 (29%) in optB88-vdW and 0.29 (25%) in RPBE. In rev-vdW-DF2, all of them were too strong. RPBE's error is mostly that of NH₃ and two alkanes, which it binds too weakly or not at all. In rev-vdW-DF2, 7 differences between them of over 0.2 eV (0.61 on average) were 25% off, and 100% had the right sign. So rev-vdW-DF2 missed our pass mark (0.2 eV and 25%, with differences under 50% off and 85% right in sign). Trends between faces are barely tested. No measured case had a halogen, a precursor or a large ligand, or was on Mo or a compound.", "A random 75 early fragments were searched again, about three times as hard and from another seed. In rev-vdW-DF2 that found a state over 0.1 eV lower (3% of a mean formation energy) in 6 of them, by at most 0.8 eV. The larger ones among them had had about 50 to 65 starts on PET-MAD, where later ones have 112."], "first_starts_that_became_something_else_on_PET-MAD": {"cyclo[CCHCCHCHCH]* + H*": 3, "cyclo[CCHCHCCHCH]* + H*": 2, "cyclo[CCCHCCHCH]* + 2 H*": 2}, "formation_energy_eV": {"reaction": "6 CH4(g) → cyclo[CCHCHCHCHCH]* + 9.5 H2(g)", "rev-vdW-DF2": 5.86, "r²SCAN+rVV10": 6.74, "optB88-vdW": 5.97, "RPBE": 8.26, "range": "2.40 eV, 36% of their mean size (0.88 eV without RPBE)", "signs": "agree"}, "in_rev-vdW-DF2": {"bonded": "C to 3 Co; C to 1 Co (×5)", "bonds_to_the_slab_Å": {"C1–Co(s)": [1.91, 2.27, 2.28], "C2–Co(s)": [2.0], "C4–Co(s)": [2.36], "C6–Co(s)": [2.08], "C8–Co(s)": [2.33], "C10–Co(s)": [2.0]}, "own_bonds_Å": {"C1–C2": 1.46, "C2–C4": 1.43, "C4–C6": 1.44, "C6–C8": 1.44, "C1–C10": 1.46, "C8–C10": 1.43}, "bader_charge_e": -0.63, "bader_charges_e": {"C1": -0.29, "C2": -0.13, "C4": -0.11, "C6": -0.12, "C8": -0.11, "C10": -0.13}, "work_function_eV": {"clean": 5.21, "with_it": 4.28}, "d_band_centre_of_the_bonded_atoms_when_clean_eV": -1.39, "moment_of_the_cell_μB": {"clean": 106.89, "with_it": 104.77}, "largest_move_of_a_slab_atom_Å": 0.13, "wavenumbers_cm-1": "66 122 126 203 209 347 428 499 551 569 621 723 746 762 842 844 904 932 944 965 1085 1102 1170 1265 1317 1325 1388 1397 3015 3017 3026 3029 3060", "poses_and_their_eV_above_it_on_the_structures_mesh": [["C to 3 Co; C to 1 Co (×5)", 0.0], ["C to 3 Co; C to 1 Co (×4)", 0.0], ["C to 3 Co; C to 1 Co (×4)", 0.02], ["C to 3 Co; C to 2 Co; C to 1 Co (×4)", 0.23]], "structure_Å": "C1 0.00 0.00 1.60; C2 0.02 1.41 2.00; H3 0.95 1.88 2.35; C4 -1.22 2.09 2.13; H5 -1.23 3.14 2.46; C6 -2.47 1.37 2.14; H7 -3.35 1.86 2.56; C8 -2.42 -0.07 2.13; H9 -3.31 -0.62 2.45; C10 -1.18 -0.76 2.00; H11 -1.09 -1.80 2.34; Co(s) -1.54 -0.61 0.04; Co(s) 1.03 -0.59 0.11; Co(s) -0.25 1.62 0.03; Co(s) -2.78 1.60 0.10"}, "run_times": ["a search for a fragment's poses with the learned potential PET-MAD (75 atoms): 761 s on 16 vCPUs (Intel Xeon).", "relaxations with a learned potential, and not DFT (75 atoms): 26 s on one shared H100.", "rev-vdW-DF2 relaxation of a slab, 6 runs (64 to 75 atoms): 82 to 462 s each on 16 vCPUs (AMD EPYC, Intel Xeon).", "rev-vdW-DF2 single point on a slab, with a search for lower electronic states, 3 runs (64 to 75 atoms): 138 to 294 s each on 16 vCPUs (AMD EPYC, Intel Xeon).", "r²SCAN+rVV10 single point on a slab, with a search for lower electronic states, 2 runs (64 to 75 atoms): 241 to 259 s each on 16 vCPUs (AMD EPYC).", "optB88-vdW single point on a slab, with a search for lower electronic states, 2 runs (64 to 75 atoms): 271 to 277 s each on 16 vCPUs (AMD EPYC, Intel Xeon).", "RPBE single point on a slab, with a search for lower electronic states, 2 runs (64 to 75 atoms): 124 to 460 s each on 16 vCPUs (AMD EPYC, Intel Xeon).", "rev-vdW-DF2 force constants of an adsorbate by finite differences in the DFT code, 2 runs (75 atoms): 672 to 1,464 s each on 16 vCPUs (AMD EPYC, Intel Xeon)."]}